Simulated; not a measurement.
{"series": "Core levels of the products of the adsorption of the chlorosilanes on hydroxylated α-Al₂O₃(1-102), with 4.1 terminal OH and 4.1 bridging OH per nm²", "what_changes": "the number of Cl", "about": "These values are gathered from the members' own records, and the series may have further members that aren't given here. A pair of members is compared in the methods that have both. The methods disagree on it if two put it in opposite orders, each by more than any stated margin, and it's otherwise too close to tell if one is within that margin. Signs are counted likewise. A percentage is null where the mean size is within the margin. Agreement between methods doesn't show that they're right.", "quantities": [{"quantity": "Si 2p3/2 binding energy from the clean face's vacuum level, in eV", "methods_and_checks": ["Plane-wave PAW DFT in VASP 6.6.1, as the difference of total energies with and without a core hole, corrected on a surface for the hole's periodic images. Each functional takes the same structure, which r²SCAN+rVV10 in our DFT code relaxed, mostly from a learned potential's proposal. Each element's binding energies are tied to one measured line, so the functionals' agreement on their size shows little, and it's their changes between members that test them. The runs have a frozen core, and on our test molecules r²SCAN's 2p shifts of Al, Si, P and S were on average 6 to 7% larger than all-electron PySCF's, by up to 0.6 eV, and some metals' were off by as large a share or more. A small shift whose initial- and final-state parts nearly cancel can be off by a larger one. A member with unlike atoms of an element gives the sort that its note names. Unless the quantity names an element, that atom can be of another element from one member to the next, as the one that binds comes first. Outside metals each face has its own zero, its vacuum level, so a change of binding energy between faces includes that of their potentials, and spectra wouldn't show it as it stands. Members can differ in their site and coverage, and their own records have the known errors."], "members": [{"member": "SiH2Cl2", "note": "2p3/2 of Si in ClH2Si, bonded to 2 H and Cl, and to O of the surface; its sort is unchecked against measurements", "r²SCAN": 108.21, "HSE06": 108.27, "PBEsol": 107.99}, {"member": "SiCl4", "note": "2p3/2 of Si in Cl3Si, bonded to 3 Cl, and to O of the surface; its sort is unchecked against measurements", "r²SCAN": 109.45, "HSE06": 109.54, "PBEsol": 109.13}], "agreement": {"margin": 0.1, "all methods": {"on_each_member's_sign": {"agree": 2, "disagree": 0}, "on_each_pair's_order": {"agree": 1, "disagree": 0}}, "HSE06 against r²SCAN": {"on_each_member's_sign": {"agree": 2, "disagree": 0}, "on_each_pair's_order": {"agree": 1, "disagree": 0}, "mean_difference": 0.075, "mean_absolute_difference_as_percent_of_the_mean_size": 0.1, "mean_absolute_difference_in_changes_between_members_as_percent_of_their_mean_size": 2.4}, "PBEsol against r²SCAN": {"on_each_member's_sign": {"agree": 2, "disagree": 0}, "on_each_pair's_order": {"agree": 1, "disagree": 0}, "mean_difference": -0.27, "mean_absolute_difference_as_percent_of_the_mean_size": 0.2, "mean_absolute_difference_in_changes_between_members_as_percent_of_their_mean_size": 8.1}}}, {"quantity": "shift of the named atom's line from the free molecule's, in eV", "methods_and_checks": ["Plane-wave PAW DFT in VASP 6.6.1, as the difference of total energies with and without a core hole, corrected on a surface for the hole's periodic images. Each functional takes the same structure, which r²SCAN+rVV10 in our DFT code relaxed, mostly from a learned potential's proposal. Each element's binding energies are tied to one measured line, so the functionals' agreement on their size shows little, and it's their changes between members that test them. The runs have a frozen core, and on our test molecules r²SCAN's 2p shifts of Al, Si, P and S were on average 6 to 7% larger than all-electron PySCF's, by up to 0.6 eV, and some metals' were off by as large a share or more. A small shift whose initial- and final-state parts nearly cancel can be off by a larger one. A member with unlike atoms of an element gives the sort that its note names. Unless the quantity names an element, that atom can be of another element from one member to the next, as the one that binds comes first. Outside metals each face has its own zero, its vacuum level, so a change of binding energy between faces includes that of their potentials, and spectra wouldn't show it as it stands. Members can differ in their site and coverage, and their own records have the known errors."], "members": [{"member": "SiH2Cl2", "note": "2p3/2 of Si in ClH2Si, bonded to 2 H and Cl, and to O of the surface; counted from free SiH2Cl2's Si bonded to 2 H and 2 Cl; its sort is unchecked against measurements", "r²SCAN": -0.64, "HSE06": -0.61, "PBEsol": -0.75}, {"member": "SiCl4", "note": "2p3/2 of Si in Cl3Si, bonded to 3 Cl, and to O of the surface; counted from free SiCl4's Si bonded to 4 Cl; its sort is unchecked against measurements", "r²SCAN": -0.75, "HSE06": -0.74, "PBEsol": -0.86}], "agreement": {"margin": 0.1, "all methods": {"on_each_member's_sign": {"agree": 2, "disagree": 0}, "on_each_pair's_order": {"agree": 1, "disagree": 0}}, "HSE06 against r²SCAN": {"on_each_member's_sign": {"agree": 2, "disagree": 0}, "on_each_pair's_order": {"agree": 1, "disagree": 0}, "mean_difference": 0.02, "mean_absolute_difference_as_percent_of_the_mean_size": 2.9, "mean_absolute_difference_in_changes_between_members_as_percent_of_their_mean_size": 18.2}, "PBEsol against r²SCAN": {"on_each_member's_sign": {"agree": 2, "disagree": 0}, "on_each_pair's_order": {"agree": 1, "disagree": 0}, "mean_difference": -0.11, "mean_absolute_difference_as_percent_of_the_mean_size": 15.8, "mean_absolute_difference_in_changes_between_members_as_percent_of_their_mean_size": 0.0}}}, {"quantity": "Cl 2p3/2 binding energy from the clean face's vacuum level, in eV", "methods_and_checks": ["Plane-wave PAW DFT in VASP 6.6.1, as the difference of total energies with and without a core hole, corrected on a surface for the hole's periodic images. Each functional takes the same structure, which r²SCAN+rVV10 in our DFT code relaxed, mostly from a learned potential's proposal. Each element's binding energies are tied to one measured line, so the functionals' agreement on their size shows little, and it's their changes between members that test them. The runs have a frozen core, and on our test molecules r²SCAN's 2p shifts of Al, Si, P and S were on average 6 to 7% larger than all-electron PySCF's, by up to 0.6 eV, and some metals' were off by as large a share or more. A small shift whose initial- and final-state parts nearly cancel can be off by a larger one. A member with unlike atoms of an element gives the sort that its note names. Unless the quantity names an element, that atom can be of another element from one member to the next, as the one that binds comes first. Outside metals each face has its own zero, its vacuum level, so a change of binding energy between faces includes that of their potentials, and spectra wouldn't show it as it stands. Members can differ in their site and coverage, and their own records have the known errors."], "members": [{"member": "SiH2Cl2", "note": "2p3/2 of Cl, bonded to Al of the surface; its sort is unchecked against measurements", "r²SCAN": 203.9, "HSE06": 203.86, "PBEsol": 203.9}, {"member": "SiCl4", "note": "2p3/2 of Cl, bonded to Al of the surface; its sort is unchecked against measurements", "r²SCAN": 203.94, "HSE06": 203.9, "PBEsol": 203.94}], "agreement": {"margin": 0.1, "all methods": {"on_each_member's_sign": {"agree": 2, "disagree": 0}, "on_each_pair's_order": {"agree": 0, "disagree": 0, "too_close_to_tell": 1}}, "HSE06 against r²SCAN": {"on_each_member's_sign": {"agree": 2, "disagree": 0}, "on_each_pair's_order": {"agree": 0, "disagree": 0, "too_close_to_tell": 1}, "mean_difference": -0.04, "mean_absolute_difference_as_percent_of_the_mean_size": 0.0, "mean_absolute_difference_in_changes_between_members_as_percent_of_their_mean_size": null}, "PBEsol against r²SCAN": {"on_each_member's_sign": {"agree": 2, "disagree": 0}, "on_each_pair's_order": {"agree": 0, "disagree": 0, "too_close_to_tell": 1}, "mean_difference": 0.0, "mean_absolute_difference_as_percent_of_the_mean_size": 0.0, "mean_absolute_difference_in_changes_between_members_as_percent_of_their_mean_size": null}}}, {"quantity": "shift from the substrate's own line, of a surface atom that the species has changed, in eV", "methods_and_checks": ["Plane-wave PAW DFT in VASP 6.6.1, as the difference of total energies with and without a core hole, corrected on a surface for the hole's periodic images. Each functional takes the same structure, which r²SCAN+rVV10 in our DFT code relaxed, mostly from a learned potential's proposal. Each element's binding energies are tied to one measured line, so the functionals' agreement on their size shows little, and it's their changes between members that test them. The runs have a frozen core, and on our test molecules r²SCAN's 2p shifts of Al, Si, P and S were on average 6 to 7% larger than all-electron PySCF's, by up to 0.6 eV, and some metals' were off by as large a share or more. A small shift whose initial- and final-state parts nearly cancel can be off by a larger one. A member with unlike atoms of an element gives the sort that its note names. Unless the quantity names an element, that atom can be of another element from one member to the next, as the one that binds comes first. Outside metals each face has its own zero, its vacuum level, so a change of binding energy between faces includes that of their potentials, and spectra wouldn't show it as it stands. Members can differ in their site and coverage, and their own records have the known errors."], "members": [{"member": "SiH2Cl2", "note": "2p3/2 of surface Al bonded to 5 O, and to Cl of the species; its sort is unchecked against measurements", "r²SCAN": 0.32, "HSE06": 0.35, "PBEsol": 0.31}, {"member": "SiCl4", "note": "2p3/2 of surface Al bonded to 5 O, and to Cl of the species; its sort is unchecked against measurements", "r²SCAN": 0.3, "HSE06": 0.32, "PBEsol": 0.28}], "agreement": {"margin": 0.1, "all methods": {"on_each_member's_sign": {"agree": 2, "disagree": 0}, "on_each_pair's_order": {"agree": 0, "disagree": 0, "too_close_to_tell": 1}}, "HSE06 against r²SCAN": {"on_each_member's_sign": {"agree": 2, "disagree": 0}, "on_each_pair's_order": {"agree": 0, "disagree": 0, "too_close_to_tell": 1}, "mean_difference": 0.025, "mean_absolute_difference_as_percent_of_the_mean_size": 8.1, "mean_absolute_difference_in_changes_between_members_as_percent_of_their_mean_size": null}, "PBEsol against r²SCAN": {"on_each_member's_sign": {"agree": 2, "disagree": 0}, "on_each_pair's_order": {"agree": 0, "disagree": 0, "too_close_to_tell": 1}, "mean_difference": -0.015, "mean_absolute_difference_as_percent_of_the_mean_size": 4.8, "mean_absolute_difference_in_changes_between_members_as_percent_of_their_mean_size": null}}}]}